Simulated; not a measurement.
{"formula": "ZrWMoO8", "space_group": "P3m1", "property": "orbital make-up of the electronic states", "method": {"name": "r²SCAN+rVV10, with Löwdin's projections of the states", "program": "our DFT code", "known_error": "In our tests on 61 crystals, our DFT code and VASP agreed within 0.05 eV on a centre and 1 point on a share nine times in ten, but another choice of orbitals often changes a share by 10 to 60% of itself, and typically moves a centre by 0.1 eV, or by 0.3 for an early metal's d and 0.7 for a metal's p."}, "notes": ["Our DFT code projects the states on free atoms' orbitals, made orthogonal by Löwdin's method, and our own script averages over energy, so counts and shares are approximate.", "A shell's centre is the mean energy of the middle 80% of its filled states, over all its element's atoms, and its marks are the means around their 10% and 90% points. Its count includes its share of the bonds, so a formally empty shell has one too.", "What a shell has below the lowest energy that is counted, as in the 2s bands of N, O and F, is left out, so its count can be short.", "Energies are from the valence-band top, and states are counted down to −12 eV. A shell may have gaps between its marks, so its centre is a mean and needn't be a level. Weight in a distant band can pull a mark far out, and the centre too.", "The shares of the highest filled and the lowest empty state are means over any states that are degenerate with them. Those within 0.3 eV can differ, since a flatter band nearby can outweigh that state.", "The rest of the states lies in shells that aren't named, such as most elements' outer s, or in no orbital, as between the atoms. Most metals' empty p shells aren't projected on, so their neighbours' counts and shares take in part of that weight.", "These states are calculated without spin–orbit coupling, which would split W 5d.", "The remaining notes are on the crystal's structure and ground state.", "In a wide-gap oxide of Ti, V, Nb, Ta, Mo or W, the gap in r²SCAN+rVV10 is typically 0 to 15% below the measured edge of absorption, by our tests."], "caution": "The crystal's structure or ground state is in some doubt; see the notes after the results.", "structure": {"cell": {"a": 5.938, "c": 5.476}, "sites": [["Zr", "1a", 0, 0, 0], ["W", "1b", "1/3", "2/3", 0.3131], ["Mo", "1c", "2/3", "1/3", 0.689], ["O", "1b", "1/3", "2/3", 0.6272], ["O", "1c", "2/3", "1/3", 0.3783], ["O", "3d", 0.1671, 0.8329, 0.2132], ["O", "3d", 0.832, 0.168, 0.7893]], "relaxed_in": "r²SCAN+rVV10", "starting_structure": "a calculated one from the Materials Project"}, "values": {"filled_shells": {"Zr 4d": {"electrons_per_atom": 1.6, "centre_eV": -3.16, "lower_mark_eV": -4.7, "upper_mark_eV": -1.2}, "W 5d": {"electrons_per_atom": 3.1, "centre_eV": -3.45, "lower_mark_eV": -4.6, "upper_mark_eV": -2.2}, "Mo 4d": {"electrons_per_atom": 3.4, "centre_eV": -3.57, "lower_mark_eV": -4.6, "upper_mark_eV": -2.4}, "O 2p": {"electrons_per_atom": 4.8, "centre_eV": -1.9, "lower_mark_eV": -4.2, "upper_mark_eV": -0.3}}, "shares_within_0.3_eV_of_the_valence_band_top_percent": {"O 2p": 98, "the rest": 1}, "shares_within_0.3_eV_of_the_conduction_band_bottom_percent": {"Mo 4d": 35, "Zr 4d": 32, "O 2p": 18, "W 5d": 12, "the rest": 4}, "shares_of_the_highest_filled_state_percent": {"O 2p": 98, "the rest": 1}, "shares_of_the_lowest_empty_state_percent": {"Zr 4d": 35, "Mo 4d": 34, "W 5d": 14, "O 2p": 14, "the rest": 4}}, "ground_state": {"method": "r²SCAN+rVV10", "program": "our DFT code", "energy_above_hull_meV_per_atom": 58, "magnetic_order": "none"}, "notes_on_the_results": {"notes": ["The remaining notes are on the crystal's structure and ground state.", "The crystal's relaxation moved far from the starting structure.", "Another structure of this formula, one from the Materials Project in space group R3, lies 19 meV per atom below the crystal."]}, "run_times": {"this_property": ["Our DFT code, r²SCAN+rVV10 single point with density of states (11 atoms, 5×5×5 k-mesh, 1,210-point k-mesh for the density of states): 17 s on 16 vCPUs (AMD EPYC)."]}}